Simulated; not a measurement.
{"material": "amorphous Mg₀.₈Si₀.₂O₀.₈₇N₀.₂₂ on GaN", "family": "amorphous insulators on GaN and silicon carbide", "design": {"channel": "GaN", "host": "Mg", "guest": "Si", "share": 0.2, "nitrogen": 0.2}, "what": "one periodic stack of amorphous Mg₀.₈Si₀.₂O₀.₈₇N₀.₂₂ and GaN(0001), with two interfaces", "formula": "Ga120Mg53H18N136O64Si13", "method": "Quenched from the melt with the learned potential PET-MAD, and partly relaxed in r²SCAN with the channel's inner planes held. The barriers use this stack's line-up, HSE06 edges for the channel, and dielectric-dependent PBE0 edges for the vibrating glass. The channel is two mirrored halves, whose backs are capped with hydrogen and face each other across a gap.", "check_against_measurements": {"summary": "Barriers for holes were compared with 18 photoemission values from three groups, mostly of simple oxides on GaN. A change of insulator within one group's values was 0.63 eV off, against 1.03 eV for predicting no change, but among the metal oxides alone it was hardly better than predicting no change. Barriers for electrons failed the same check (1.6 eV off, no better than no change), and oxynitrides, the interface's own dipole and the other properties are unchecked.", "properties": {"barrier for holes": {"bar": "missed, with an error in a change of 0.63 eV, where 0.5 was allowed and predicting no change gives 1.03", "least_change_taken_as_resolved": "0.65 eV"}}, "failed": {"barrier for electrons": "an error in a change of 1.63 eV, against a bar of 0.50 and 1.60 for predicting no change"}}, "known_limit": "Against 12 measured cases on GaN and SiC, ten of this method's conduction edges were within about 0.8 eV, as often high as low. MgO's was about 3 eV too low, and that of an oxide of Al and Ti 1.5 eV too high. So a change in the barrier for electrons between insulators was no better than predicting none.", "caveats": ["By our own rule, a cell is partly crystallised if its cations' strongest Bragg peak is over half a perfect crystal's. Glassy ones have 0.15 to 0.4 of it, and some lie between.", "The hybrid's gaps of these glasses can miss those of real films by about 2 eV either way. Silica's is 9.9 eV against a measured 8.9 (Afanas'ev and Stesmans, 2000), and MgO's barriers on GaN are 2.3 eV for holes and 0.1 for electrons, against a measured 1.2 and 2.8 (Supardan and colleagues, 2019)."], "why_null": "On GaN, this method put the conduction edge about 3 eV too low for MgO, and 1.5 eV too high for an oxide of Al and Ti, so it gives no barrier for electrons for insulators like those.", "against_photoemission": "This very pair wasn't compared. In the check's MgO on GaN, the insulator's conduction edge over the channel's valence edge is 2.91 eV below one group's measured value, and the barrier for holes is 1.12 eV above one group's measured value. Nitrogen moves the valence edge, and this design may miss by another amount.", "quench_ps": 13.8, "partly_crystallised": false, "strongest_bragg_peak_of_the_cations": 0.38, "barriers_ev": {"electrons": null, "holes": 0.826}, "r2scan_gap_at_one_k_point_ev": 1.078, "largest_force_left_ev_angstrom": 0.145, "structure_from_learned_potential": {"lattice_angstrom": [[9.567, 5.524, 0.0], [-9.567, 5.524, 0.0], [0.0, 0.0, 47.293]], "sites_fractional": [["Ga", 0.0004, 0.5018, 0.5932], ["Ga", 0.1682, 0.8348, 0.592], ["Ga", 0.9952, 0.9962, 0.5935], ["Ga", 0.1678, 0.3342, 0.5921], ["Ga", 0.3351, 0.6649, 0.5933], ["Ga", 0.3364, 0.1679, 0.5919], ["Ga", 0.5062, 0.5007, 0.5936], ["Ga", 0.6676, 0.8273, 0.5931], ["Ga", 0.503, 0.9982, 0.5905], ["Ga", 0.6709, 0.3338, 0.5902], ["Ga", 0.838, 0.6684, 0.5946], ["Ga", 0.8331, 0.1634, 0.5964], ["N", 0.1697, 0.6668, 0.58], ["N", 0.3356, 0.0012, 0.579], ["N", 0.1653, 0.1646, 0.5804], ["N", 0.3369, 0.4997, 0.5802], ["N", 0.5008, 0.8286, 0.5794], ["N", 0.5013, 0.3336, 0.579], ["N", 0.6695, 0.6641, 0.5792], ["N", 0.8317, 0.9977, 0.58], ["N", 0.6703, 0.1652, 0.5788], ["N", 0.8375, 0.5023, 0.5787], ["N", 0.003, 0.8362, 0.5792], ["N", 0.0001, 0.3333, 0.5805], ["Ga", 0.1669, 0.6664, 0.5384], ["Ga", 0.3334, 0.0, 0.5378], ["Ga", 0.1659, 0.1658, 0.5385], ["Ga", 0.3342, 0.5002, 0.5385], ["Ga", 0.5004, 0.8323, 0.5381], ["Ga", 0.5002, 0.3339, 0.5379], ["Ga", 0.6674, 0.6664, 0.5384], ["Ga", 0.833, 0.0, 0.5388], ["Ga", 0.6681, 0.1666, 0.538], ["Ga", 0.8344, 0.5012, 0.538], ["Ga", 0.9997, 0.8336, 0.5383], ["Ga", 0.9989, 0.3329, 0.5389], ["N", 0.0, 0.5, 0.5248], ["N", 0.1667, 0.8333, 0.5248], ["N", 0.0, 0.0, 0.5248], ["N", 0.1667, 0.3333, 0.5248], ["N", 0.3333, 0.6667, 0.5248], ["N", 0.3333, 0.1667, 0.5248], ["N", 0.5, 0.5, 0.5248], ["N", 0.6667, 0.8333, 0.5248], ["N", 0.5, 0.0, 0.5248], ["N", 0.6667, 0.3333, 0.5248], ["N", 0.8333, 0.6667, 0.5248], ["N", 0.8333, 0.1667, 0.5248], ["Ga", 0.0, 0.5, 0.4834], ["Ga", 0.1667, 0.8333, 0.4834], ["Ga", 0.0, 0.0, 0.4834], ["Ga", 0.1667, 0.3333, 0.4834], ["Ga", 0.3333, 0.6667, 0.4834], ["Ga", 0.3333, 0.1667, 0.4834], ["Ga", 0.5, 0.5, 0.4834], ["Ga", 0.6667, 0.8333, 0.4834], ["Ga", 0.5, 0.0, 0.4834], ["Ga", 0.6667, 0.3333, 0.4834], ["Ga", 0.8333, 0.6667, 0.4834], ["Ga", 0.8333, 0.1667, 0.4834], ["N", 0.1667, 0.6667, 0.4699], ["N", 0.3333, 1.0, 0.4699], ["N", 0.1667, 0.1667, 0.4699], ["N", 0.3333, 0.5, 0.4699], ["N", 0.5, 0.8333, 0.4699], ["N", 0.5, 0.3333, 0.4699], ["N", 0.6667, 0.6667, 0.4699], ["N", 0.8333, 1.0, 0.4699], ["N", 0.6667, 0.1667, 0.4699], ["N", 0.8333, 0.5, 0.4699], ["N", 0.0, 0.8333, 0.4699], ["N", 1.0, 0.3333, 0.4699], ["Ga", 0.1667, 0.6667, 0.4285], ["Ga", 0.3333, 1.0, 0.4285], ["Ga", 0.1667, 0.1667, 0.4285], ["Ga", 0.3333, 0.5, 0.4285], ["Ga", 0.5, 0.8333, 0.4285], ["Ga", 0.5, 0.3333, 0.4285], ["Ga", 0.6667, 0.6667, 0.4285], ["Ga", 0.8333, 1.0, 0.4285], ["Ga", 0.6667, 0.1667, 0.4285], ["Ga", 0.8333, 0.5, 0.4285], ["Ga", 0.0, 0.8333, 0.4285], ["Ga", 1.0, 0.3333, 0.4285], ["N", 0.0, 0.5, 0.415], ["N", 0.1667, 0.8333, 0.415], ["N", 0.0, 0.0, 0.415], ["N", 0.1667, 0.3333, 0.415], ["N", 0.3333, 0.6667, 0.415], ["N", 0.3333, 0.1667, 0.415], ["N", 0.5, 0.5, 0.415], ["N", 0.6667, 0.8333, 0.415], ["N", 0.5, 0.0, 0.415], ["N", 0.6667, 0.3333, 0.415], ["N", 0.8333, 0.6667, 0.415], ["N", 0.8333, 0.1667, 0.415], ["Ga", 0.0, 0.5, 0.3736], ["Ga", 0.1667, 0.8333, 0.3736], ["Ga", 0.0, 0.0, 0.3736], ["Ga", 0.1667, 0.3333, 0.3736], ["Ga", 0.3333, 0.6667, 0.3736], ["Ga", 0.3333, 0.1667, 0.3736], ["Ga", 0.5, 0.5, 0.3736], ["Ga", 0.6667, 0.8333, 0.3736], ["Ga", 0.5, 0.0, 0.3736], ["Ga", 0.6667, 0.3333, 0.3736], ["Ga", 0.8333, 0.6667, 0.3736], ["Ga", 0.8333, 0.1667, 0.3736], ["N", 0.1667, 0.6667, 0.3601], ["N", 0.3333, 1.0, 0.3601], ["N", 0.1667, 0.1667, 0.3601], ["N", 0.3333, 0.5, 0.3601], ["N", 0.5, 0.8333, 0.3601], ["N", 0.5, 0.3333, 0.3601], ["N", 0.6667, 0.6667, 0.3601], ["N", 0.8333, 1.0, 0.3601], ["N", 0.6667, 0.1667, 0.3601], ["N", 0.8333, 0.5, 0.3601], ["N", 0.0, 0.8333, 0.3601], ["N", 1.0, 0.3333, 0.3601], ["H", 0.3333, 1.0, 0.3385], ["H", 0.1667, 0.1667, 0.3385], ["H", 0.3333, 0.5, 0.3385], ["H", 0.5, 0.8333, 0.3385], ["H", 0.6667, 0.6667, 0.3385], ["H", 0.6667, 0.1667, 0.3385], ["H", 0.8333, 0.5, 0.3385], ["H", 0.0, 0.8333, 0.3385], ["H", 1.0, 0.3333, 0.3385], ["Ga", 0.998, 0.4976, 1.0], ["Ga", 0.1662, 0.8336, 0.0013], ["Ga", 0.0034, 0.9982, 0.9973], ["Ga", 0.1655, 0.3335, 0.9974], ["Ga", 0.3288, 0.6657, 0.9991], ["Ga", 0.3343, 0.1712, 0.9984], ["Ga", 0.4959, 0.5034, 0.9986], ["Ga", 0.6643, 0.8342, 0.0003], ["Ga", 0.4958, 0.0029, 0.0024], ["Ga", 0.6639, 0.3338, 0.0026], ["Ga", 0.8314, 0.6648, 0.001], ["Ga", 0.8294, 0.1635, 0.9994], ["N", 0.1633, 0.6643, 0.0138], ["N", 0.3308, 0.0035, 0.0143], ["N", 0.1671, 0.1671, 0.0129], ["N", 0.3311, 0.5012, 0.0132], ["N", 0.4964, 0.8344, 0.013], ["N", 0.4992, 0.338, 0.0135], ["N", 0.6643, 0.6668, 0.0132], ["N", 0.8338, 0.0, 0.0128], ["N", 0.6666, 0.1677, 0.014], ["N", 0.8321, 0.4986, 0.0138], ["N", 0.9974, 0.8314, 0.0139], ["N", 0.9958, 0.3303, 0.0129], ["Ga", 0.1665, 0.6662, 0.0549], ["Ga", 0.3326, 0.0011, 0.0553], ["Ga", 0.1666, 0.1667, 0.0539], ["Ga", 0.3327, 0.4996, 0.0543], ["Ga", 0.4993, 0.8327, 0.0548], ["Ga", 0.4987, 0.3338, 0.0548], ["Ga", 0.6659, 0.6662, 0.0547], ["Ga", 0.8345, 0.0003, 0.0543], ["Ga", 0.6678, 0.1669, 0.0555], ["Ga", 0.834, 0.5003, 0.0553], ["Ga", 0.9997, 0.834, 0.0549], ["Ga", 0.0001, 0.3327, 0.0543], ["N", 0.0, 0.5, 0.0685], ["N", 0.1667, 0.8333, 0.0685], ["N", 0.0, 0.0, 0.0685], ["N", 0.1667, 0.3333, 0.0685], ["N", 0.3333, 0.6667, 0.0685], ["N", 0.3333, 0.1667, 0.0685], ["N", 0.5, 0.5, 0.0685], ["N", 0.6667, 0.8333, 0.0685], ["N", 0.5, 0.0, 0.0685], ["N", 0.6667, 0.3333, 0.0685], ["N", 0.8333, 0.6667, 0.0685], ["N", 0.8333, 0.1667, 0.0685], ["Ga", 0.0, 0.5, 0.1098], ["Ga", 0.1667, 0.8333, 0.1098], ["Ga", 0.0, 0.0, 0.1098], ["Ga", 0.1667, 0.3333, 0.1098], ["Ga", 0.3333, 0.6667, 0.1098], ["Ga", 0.3333, 0.1667, 0.1098], ["Ga", 0.5, 0.5, 0.1098], ["Ga", 0.6667, 0.8333, 0.1098], ["Ga", 0.5, 0.0, 0.1098], ["Ga", 0.6667, 0.3333, 0.1098], ["Ga", 0.8333, 0.6667, 0.1098], ["Ga", 0.8333, 0.1667, 0.1098], ["N", 0.1667, 0.6667, 0.1234], ["N", 0.3333, 1.0, 0.1234], ["N", 0.1667, 0.1667, 0.1234], ["N", 0.3333, 0.5, 0.1234], ["N", 0.5, 0.8333, 0.1234], ["N", 0.5, 0.3333, 0.1234], ["N", 0.6667, 0.6667, 0.1234], ["N", 0.8333, 1.0, 0.1234], ["N", 0.6667, 0.1667, 0.1234], ["N", 0.8333, 0.5, 0.1234], ["N", 0.0, 0.8333, 0.1234], ["N", 1.0, 0.3333, 0.1234], ["Ga", 0.1667, 0.6667, 0.1648], ["Ga", 0.3333, 1.0, 0.1648], ["Ga", 0.1667, 0.1667, 0.1648], ["Ga", 0.3333, 0.5, 0.1648], ["Ga", 0.5, 0.8333, 0.1648], ["Ga", 0.5, 0.3333, 0.1648], ["Ga", 0.6667, 0.6667, 0.1648], ["Ga", 0.8333, 1.0, 0.1648], ["Ga", 0.6667, 0.1667, 0.1648], ["Ga", 0.8333, 0.5, 0.1648], ["Ga", 0.0, 0.8333, 0.1648], ["Ga", 1.0, 0.3333, 0.1648], ["N", 0.0, 0.5, 0.1783], ["N", 0.1667, 0.8333, 0.1783], ["N", 0.0, 0.0, 0.1783], ["N", 0.1667, 0.3333, 0.1783], ["N", 0.3333, 0.6667, 0.1783], ["N", 0.3333, 0.1667, 0.1783], ["N", 0.5, 0.5, 0.1783], ["N", 0.6667, 0.8333, 0.1783], ["N", 0.5, 0.0, 0.1783], ["N", 0.6667, 0.3333, 0.1783], ["N", 0.8333, 0.6667, 0.1783], ["N", 0.8333, 0.1667, 0.1783], ["Ga", 0.0, 0.5, 0.2197], ["Ga", 0.1667, 0.8333, 0.2197], ["Ga", 0.0, 0.0, 0.2197], ["Ga", 0.1667, 0.3333, 0.2197], ["Ga", 0.3333, 0.6667, 0.2197], ["Ga", 0.3333, 0.1667, 0.2197], ["Ga", 0.5, 0.5, 0.2197], ["Ga", 0.6667, 0.8333, 0.2197], ["Ga", 0.5, 0.0, 0.2197], ["Ga", 0.6667, 0.3333, 0.2197], ["Ga", 0.8333, 0.6667, 0.2197], ["Ga", 0.8333, 0.1667, 0.2197], ["N", 0.1667, 0.6667, 0.2332], ["N", 0.3333, 1.0, 0.2332], ["N", 0.1667, 0.1667, 0.2332], ["N", 0.3333, 0.5, 0.2332], ["N", 0.5, 0.8333, 0.2332], ["N", 0.5, 0.3333, 0.2332], ["N", 0.6667, 0.6667, 0.2332], ["N", 0.8333, 1.0, 0.2332], ["N", 0.6667, 0.1667, 0.2332], ["N", 0.8333, 0.5, 0.2332], ["N", 0.0, 0.8333, 0.2332], ["N", 1.0, 0.3333, 0.2332], ["H", 0.3333, 1.0, 0.2548], ["H", 0.1667, 0.1667, 0.2548], ["H", 0.3333, 0.5, 0.2548], ["H", 0.5, 0.8333, 0.2548], ["H", 0.6667, 0.6667, 0.2548], ["H", 0.6667, 0.1667, 0.2548], ["H", 0.8333, 0.5, 0.2548], ["H", 0.0, 0.8333, 0.2548], ["H", 1.0, 0.3333, 0.2548], ["O", 0.5174, 0.1936, 0.807], ["Si", 0.123, 0.0473, 0.7969], ["O", 0.1313, 0.721, 0.7108], ["O", 0.2378, 0.2833, 0.894], ["Si", 0.7245, 0.1211, 0.7401], ["O", 0.9867, 0.4952, 0.9599], ["O", 0.6125, 0.906, 0.6823], ["N", 0.1588, 0.3346, 0.958], ["N", 0.7679, 0.0613, 0.8187], ["O", 0.3343, 0.8625, 0.677], ["O", 0.6732, 0.3346, 0.6289], ["Mg", 0.3816, 0.0553, 0.7813], ["Mg", 0.8892, 0.3924, 0.7657], ["O", 0.0925, 0.8869, 0.802], ["Si", 0.4355, 0.4466, 0.7178], ["Mg", 0.1785, 0.6786, 0.649], ["O", 0.6983, 0.7419, 0.7865], ["Mg", 0.0014, 0.6737, 0.9451], ["O", 0.6484, 0.1164, 0.8638], ["Mg", 0.2133, 0.1144, 0.8628], ["N", 0.3619, 0.1817, 0.9576], ["O", 0.2887, 0.8619, 0.8643], ["O", 0.4263, 0.2628, 0.8539], ["Mg", 0.437, 0.4117, 0.88], ["Mg", 0.9039, 0.7871, 0.7818], ["Mg", 0.0611, 0.7773, 0.8364], ["Si", 0.6664, 0.6335, 0.8924], ["Mg", 0.2804, 0.1503, 0.732], ["Mg", 0.1567, 0.3325, 0.7084], ["Mg", 0.3002, 0.8102, 0.9358], ["O", 0.9931, 0.0006, 0.6345], ["N", 0.0343, 0.3254, 0.8601], ["Mg", 0.1847, 0.002, 0.9441], ["Mg", 0.0186, 0.5185, 0.8887], ["O", 0.5548, 0.1758, 0.916], ["O", 0.5009, 0.9903, 0.6294], ["Si", 0.2648, 0.7133, 0.7837], ["Si", 0.1851, 0.3883, 0.8785], ["N", 0.4959, 0.4457, 0.8074], ["O", 0.0641, 0.3995, 0.6842], ["Mg", 0.9908, 0.9193, 0.7105], ["Mg", 0.6754, 0.8335, 0.7128], ["Si", 0.8436, 0.5025, 0.8272], ["O", 0.1223, 0.3672, 0.8011], ["O", 0.6841, 0.4752, 0.6792], ["O", 0.2068, 0.6696, 0.816], ["O", 0.3594, 0.4338, 0.6872], ["Mg", 0.5262, 0.0176, 0.6951], ["O", 0.9667, 0.7778, 0.7416], ["Mg", 0.5124, 0.5887, 0.7727], ["O", 0.1342, 0.9284, 0.6836], ["Mg", 0.5175, 0.3319, 0.6503], ["O", 0.3328, 0.9972, 0.7233], ["Mg", 0.491, 0.6886, 0.9388], ["Mg", 0.9757, 0.1267, 0.7484], ["Mg", 0.0128, 0.8426, 0.6482], ["N", 0.0038, 0.9889, 0.9573], ["O", 0.7858, 0.7654, 0.91], ["Mg", 0.6681, 0.6313, 0.8216], ["O", 0.8145, 0.1535, 0.9576], ["O", 0.972, 0.01, 0.78], ["Mg", 0.8798, 0.8762, 0.8761], ["O", 0.1203, 0.6567, 0.7639], ["Mg", 0.3736, 0.8425, 0.8312], ["Mg", 0.2852, 0.3641, 0.8202], ["Mg", 0.3397, 0.4924, 0.6492], ["O", 0.8047, 0.0066, 0.8729], ["O", 0.1734, 0.3348, 0.6322], ["Mg", 0.5006, 0.8314, 0.6483], ["Mg", 0.7565, 0.9396, 0.7862], ["Mg", 0.4641, 0.0019, 0.892], ["N", 0.1537, 0.1498, 0.8246], ["Si", 0.6855, 0.9958, 0.85], ["Si", 0.5056, 0.174, 0.9483], ["O", 0.8525, 0.6363, 0.8116], ["O", 0.3206, 0.666, 0.9599], ["Mg", 0.7633, 0.6071, 0.7122], ["Mg", 0.6639, 0.3201, 0.8864], ["Mg", 0.8014, 0.9801, 0.6521], ["Mg", 0.8539, 0.2076, 0.8801], ["O", 0.5102, 0.1622, 0.672], ["O", 0.5361, 0.8468, 0.848], ["Mg", 0.9167, 0.3664, 0.7097], ["Mg", 0.825, 0.4994, 0.647], ["O", 0.9706, 0.5648, 0.8499], ["Mg", 0.6851, 0.6591, 0.6522], ["Mg", 0.6573, 0.1652, 0.6452], ["Si", 0.0208, 0.6627, 0.7376], ["Mg", 0.7011, 0.1977, 0.8099], ["N", 0.8317, 0.1622, 0.636], ["O", 0.3723, 0.8805, 0.7881], ["O", 0.6526, 0.3217, 0.9611], ["N", 0.8506, 0.6763, 0.6333], ["Mg", 0.9937, 0.157, 0.9489], ["Mg", 0.1595, 0.5015, 0.9432], ["Mg", 0.8247, 0.3274, 0.9432], ["Mg", 0.1877, 0.4406, 0.7648], ["O", 0.3341, 0.6583, 0.6343], ["Mg", 0.0779, 0.4732, 0.8281], ["O", 0.8467, 0.3504, 0.9027], ["Si", 0.235, 0.8809, 0.7002], ["O", 0.1898, 0.5009, 0.9017], ["O", 0.7207, 0.2012, 0.768], ["Mg", 0.8242, 0.8223, 0.9479], ["N", 0.8782, 0.5076, 0.7315], ["O", 0.0095, 0.3234, 0.743], ["N", 0.071, 0.9027, 0.8696], ["O", 0.6592, 0.8324, 0.9609], ["O", 0.2463, 0.1096, 0.772], ["N", 0.7099, 0.1915, 0.7107], ["O", 0.1702, 0.8329, 0.9626], ["O", 0.3182, 0.4766, 0.8562], ["N", 0.6317, 0.4711, 0.9004], ["Mg", 0.0045, 0.3382, 0.6467], ["Mg", 0.3245, 0.3357, 0.942], ["Mg", 0.1655, 0.1645, 0.6438], ["O", 0.1778, 0.8416, 0.6312], ["O", 0.3069, 0.4091, 0.7397], ["O", 0.8241, 0.6502, 0.9612], ["Si", 0.5183, 0.3233, 0.8246], ["N", 0.1026, 0.7043, 0.9086], ["O", 0.6863, 0.3971, 0.8399], ["O", 0.6572, 0.8108, 0.6325], ["O", 0.3456, 0.6331, 0.7726], ["O", 0.2783, 0.9821, 0.9097], ["Mg", 0.6126, 0.3015, 0.7028], ["O", 0.7144, 0.693, 0.8599], ["Mg", 0.4346, 0.721, 0.8818], ["O", 0.4637, 0.3161, 0.7216], ["O", 0.5068, 0.4969, 0.6335], ["Mg", 0.9905, 0.1873, 0.8255], ["O", 0.5092, 0.614, 0.8993], ["O", 0.5729, 0.5972, 0.7272], ["Mg", 0.6536, 0.4942, 0.9433], ["O", 0.8756, 0.4024, 0.8068], ["O", 0.096, 0.1266, 0.7173], ["O", 0.3351, 0.1716, 0.6319], ["Si", 0.1674, 0.8512, 0.8891], ["Mg", 0.6296, 0.979, 0.9425], ["O", 0.495, 0.5096, 0.9585], ["N", 0.4805, 0.854, 0.9144], ["O", 0.8092, 0.7941, 0.6918], ["N", 0.7563, 0.9906, 0.7433], ["O", 0.0066, 0.5105, 0.6334], ["Mg", 0.3512, 0.0113, 0.6474], ["O", 0.5057, 0.0367, 0.9629]]}, "structure_after_r2scan": {"lattice_angstrom": [[9.567, 5.524, 0.0], [-9.567, 5.524, 0.0], [0.0, 0.0, 47.293]], "sites_fractional": [["Ga", 0.0001, 0.5019, 0.5934], ["Ga", 0.1685, 0.8355, 0.5918], ["Ga", 0.995, 0.9966, 0.5937], ["Ga", 0.1677, 0.3345, 0.5921], ["Ga", 0.3351, 0.6647, 0.5933], ["Ga", 0.3362, 0.1682, 0.5921], ["Ga", 0.5062, 0.501, 0.594], ["Ga", 0.6671, 0.8275, 0.5934], ["Ga", 0.5031, 0.9984, 0.5908], ["Ga", 0.6703, 0.3337, 0.5905], ["Ga", 0.8378, 0.6686, 0.595], ["Ga", 0.8325, 0.1634, 0.5965], ["N", 0.1696, 0.667, 0.5801], ["N", 0.3361, 0.002, 0.579], ["N", 0.1653, 0.1649, 0.5805], ["N", 0.3371, 0.4997, 0.5803], ["N", 0.5006, 0.8288, 0.5795], ["N", 0.5011, 0.334, 0.5793], ["N", 0.669, 0.6644, 0.5795], ["N", 0.8315, 0.9976, 0.5802], ["N", 0.6698, 0.1656, 0.5789], ["N", 0.837, 0.502, 0.579], ["N", 0.0029, 0.8366, 0.5793], ["N", 0.0002, 0.3337, 0.5806], ["Ga", 0.1669, 0.6663, 0.5385], ["Ga", 0.3336, 0.0004, 0.5379], ["Ga", 0.1658, 0.1657, 0.5385], ["Ga", 0.3344, 0.5003, 0.5385], ["Ga", 0.5004, 0.8323, 0.5382], ["Ga", 0.5002, 0.334, 0.5381], ["Ga", 0.6674, 0.6664, 0.5386], ["Ga", 0.8329, 0.0, 0.5389], ["Ga", 0.6681, 0.1667, 0.5382], ["Ga", 0.8344, 0.5013, 0.5382], ["Ga", 0.9996, 0.8336, 0.5384], ["Ga", 0.9989, 0.333, 0.539], ["N", 0.0, 0.5, 0.5248], ["N", 0.1667, 0.8333, 0.5248], ["N", 0.0, 0.0, 0.5248], ["N", 0.1667, 0.3333, 0.5248], ["N", 0.3333, 0.6667, 0.5248], ["N", 0.3333, 0.1667, 0.5248], ["N", 0.5, 0.5, 0.5248], ["N", 0.6667, 0.8333, 0.5248], ["N", 0.5, 0.0, 0.5248], ["N", 0.6667, 0.3333, 0.5248], ["N", 0.8333, 0.6667, 0.5248], ["N", 0.8333, 0.1667, 0.5248], ["Ga", 0.0, 0.5, 0.4834], ["Ga", 0.1667, 0.8333, 0.4834], ["Ga", 0.0, 0.0, 0.4834], ["Ga", 0.1667, 0.3333, 0.4834], ["Ga", 0.3333, 0.6667, 0.4834], ["Ga", 0.3333, 0.1667, 0.4834], ["Ga", 0.5, 0.5, 0.4834], ["Ga", 0.6667, 0.8333, 0.4834], ["Ga", 0.5, 0.0, 0.4834], ["Ga", 0.6667, 0.3333, 0.4834], ["Ga", 0.8333, 0.6667, 0.4834], ["Ga", 0.8333, 0.1667, 0.4834], ["N", 0.1667, 0.6667, 0.4699], ["N", 0.3333, 1.0, 0.4699], ["N", 0.1667, 0.1667, 0.4699], ["N", 0.3333, 0.5, 0.4699], ["N", 0.5, 0.8333, 0.4699], ["N", 0.5, 0.3333, 0.4699], ["N", 0.6667, 0.6667, 0.4699], ["N", 0.8333, 1.0, 0.4699], ["N", 0.6667, 0.1667, 0.4699], ["N", 0.8333, 0.5, 0.4699], ["N", 0.0, 0.8333, 0.4699], ["N", 1.0, 0.3333, 0.4699], ["Ga", 0.1667, 0.6667, 0.4285], ["Ga", 0.3333, 1.0, 0.4285], ["Ga", 0.1667, 0.1667, 0.4285], ["Ga", 0.3333, 0.5, 0.4285], ["Ga", 0.5, 0.8333, 0.4285], ["Ga", 0.5, 0.3333, 0.4285], ["Ga", 0.6667, 0.6667, 0.4285], ["Ga", 0.8333, 1.0, 0.4285], ["Ga", 0.6667, 0.1667, 0.4285], ["Ga", 0.8333, 0.5, 0.4285], ["Ga", 0.0, 0.8333, 0.4285], ["Ga", 1.0, 0.3333, 0.4285], ["N", 0.0, 0.5, 0.415], ["N", 0.1667, 0.8333, 0.415], ["N", 0.0, 0.0, 0.415], ["N", 0.1667, 0.3333, 0.415], ["N", 0.3333, 0.6667, 0.415], ["N", 0.3333, 0.1667, 0.415], ["N", 0.5, 0.5, 0.415], ["N", 0.6667, 0.8333, 0.415], ["N", 0.5, 0.0, 0.415], ["N", 0.6667, 0.3333, 0.415], ["N", 0.8333, 0.6667, 0.415], ["N", 0.8333, 0.1667, 0.415], ["Ga", 0.0, 0.5, 0.3736], ["Ga", 0.1667, 0.8333, 0.3736], ["Ga", 0.0, 0.0, 0.3736], ["Ga", 0.1667, 0.3333, 0.3736], ["Ga", 0.3333, 0.6667, 0.3736], ["Ga", 0.3333, 0.1667, 0.3736], ["Ga", 0.5, 0.5, 0.3736], ["Ga", 0.6667, 0.8333, 0.3736], ["Ga", 0.5, 0.0, 0.3736], ["Ga", 0.6667, 0.3333, 0.3736], ["Ga", 0.8333, 0.6667, 0.3736], ["Ga", 0.8333, 0.1667, 0.3736], ["N", 0.1667, 0.6667, 0.3601], ["N", 0.3333, 1.0, 0.3601], ["N", 0.1667, 0.1667, 0.3601], ["N", 0.3333, 0.5, 0.3601], ["N", 0.5, 0.8333, 0.3601], ["N", 0.5, 0.3333, 0.3601], ["N", 0.6667, 0.6667, 0.3601], ["N", 0.8333, 1.0, 0.3601], ["N", 0.6667, 0.1667, 0.3601], ["N", 0.8333, 0.5, 0.3601], ["N", 0.0, 0.8333, 0.3601], ["N", 1.0, 0.3333, 0.3601], ["H", 0.3333, 1.0, 0.3385], ["H", 0.1667, 0.1667, 0.3385], ["H", 0.3333, 0.5, 0.3385], ["H", 0.5, 0.8333, 0.3385], ["H", 0.6667, 0.6667, 0.3385], ["H", 0.6667, 0.1667, 0.3385], ["H", 0.8333, 0.5, 0.3385], ["H", 0.0, 0.8333, 0.3385], ["H", 1.0, 0.3333, 0.3385], ["Ga", 0.998, 0.498, 0.0], ["Ga", 0.1665, 0.8343, 0.0015], ["Ga", 0.0038, 0.9994, 0.9974], ["Ga", 0.1655, 0.3338, 0.9976], ["Ga", 0.3288, 0.6659, 0.9992], ["Ga", 0.3346, 0.1716, 0.9985], ["Ga", 0.496, 0.5037, 0.9987], ["Ga", 0.6644, 0.8348, 0.0005], ["Ga", 0.4958, 0.003, 0.0026], ["Ga", 0.6642, 0.3342, 0.0027], ["Ga", 0.8315, 0.6653, 0.0013], ["Ga", 0.8295, 0.1641, 0.9995], ["N", 0.1634, 0.6647, 0.0138], ["N", 0.3312, 0.004, 0.0144], ["N", 0.1679, 0.1678, 0.013], ["N", 0.3315, 0.5018, 0.0133], ["N", 0.4964, 0.8347, 0.0132], ["N", 0.4997, 0.3385, 0.0136], ["N", 0.6643, 0.6673, 0.0134], ["N", 0.8338, 0.0008, 0.0129], ["N", 0.6668, 0.1681, 0.0142], ["N", 0.8322, 0.499, 0.014], ["N", 0.9977, 0.8319, 0.014], ["N", 0.9957, 0.3308, 0.0131], ["Ga", 0.1665, 0.6662, 0.0548], ["Ga", 0.3325, 0.0011, 0.0552], ["Ga", 0.1668, 0.1668, 0.0539], ["Ga", 0.3327, 0.4996, 0.0543], ["Ga", 0.4992, 0.8327, 0.0548], ["Ga", 0.4987, 0.334, 0.0548], ["Ga", 0.6658, 0.6662, 0.0547], ["Ga", 0.8344, 0.0005, 0.0543], ["Ga", 0.6678, 0.1669, 0.0554], ["Ga", 0.834, 0.5003, 0.0552], ["Ga", 0.9998, 0.8341, 0.0548], ["Ga", 0.0, 0.3328, 0.0543], ["N", 0.0, 0.5, 0.0685], ["N", 0.1667, 0.8333, 0.0685], ["N", 0.0, 0.0, 0.0685], ["N", 0.1667, 0.3333, 0.0685], ["N", 0.3333, 0.6667, 0.0685], ["N", 0.3333, 0.1667, 0.0685], ["N", 0.5, 0.5, 0.0685], ["N", 0.6667, 0.8333, 0.0685], ["N", 0.5, 0.0, 0.0685], ["N", 0.6667, 0.3333, 0.0685], ["N", 0.8333, 0.6667, 0.0685], ["N", 0.8333, 0.1667, 0.0685], ["Ga", 0.0, 0.5, 0.1098], ["Ga", 0.1667, 0.8333, 0.1098], ["Ga", 0.0, 0.0, 0.1098], ["Ga", 0.1667, 0.3333, 0.1098], ["Ga", 0.3333, 0.6667, 0.1098], ["Ga", 0.3333, 0.1667, 0.1098], ["Ga", 0.5, 0.5, 0.1098], ["Ga", 0.6667, 0.8333, 0.1098], ["Ga", 0.5, 0.0, 0.1098], ["Ga", 0.6667, 0.3333, 0.1098], ["Ga", 0.8333, 0.6667, 0.1098], ["Ga", 0.8333, 0.1667, 0.1098], ["N", 0.1667, 0.6667, 0.1234], ["N", 0.3333, 1.0, 0.1234], ["N", 0.1667, 0.1667, 0.1234], ["N", 0.3333, 0.5, 0.1234], ["N", 0.5, 0.8333, 0.1234], ["N", 0.5, 0.3333, 0.1234], ["N", 0.6667, 0.6667, 0.1234], ["N", 0.8333, 1.0, 0.1234], ["N", 0.6667, 0.1667, 0.1234], ["N", 0.8333, 0.5, 0.1234], ["N", 0.0, 0.8333, 0.1234], ["N", 1.0, 0.3333, 0.1234], ["Ga", 0.1667, 0.6667, 0.1648], ["Ga", 0.3333, 1.0, 0.1648], ["Ga", 0.1667, 0.1667, 0.1648], ["Ga", 0.3333, 0.5, 0.1648], ["Ga", 0.5, 0.8333, 0.1648], ["Ga", 0.5, 0.3333, 0.1648], ["Ga", 0.6667, 0.6667, 0.1648], ["Ga", 0.8333, 1.0, 0.1648], ["Ga", 0.6667, 0.1667, 0.1648], ["Ga", 0.8333, 0.5, 0.1648], ["Ga", 0.0, 0.8333, 0.1648], ["Ga", 1.0, 0.3333, 0.1648], ["N", 0.0, 0.5, 0.1783], ["N", 0.1667, 0.8333, 0.1783], ["N", 0.0, 0.0, 0.1783], ["N", 0.1667, 0.3333, 0.1783], ["N", 0.3333, 0.6667, 0.1783], ["N", 0.3333, 0.1667, 0.1783], ["N", 0.5, 0.5, 0.1783], ["N", 0.6667, 0.8333, 0.1783], ["N", 0.5, 0.0, 0.1783], ["N", 0.6667, 0.3333, 0.1783], ["N", 0.8333, 0.6667, 0.1783], ["N", 0.8333, 0.1667, 0.1783], ["Ga", 0.0, 0.5, 0.2197], ["Ga", 0.1667, 0.8333, 0.2197], ["Ga", 0.0, 0.0, 0.2197], ["Ga", 0.1667, 0.3333, 0.2197], ["Ga", 0.3333, 0.6667, 0.2197], ["Ga", 0.3333, 0.1667, 0.2197], ["Ga", 0.5, 0.5, 0.2197], ["Ga", 0.6667, 0.8333, 0.2197], ["Ga", 0.5, 0.0, 0.2197], ["Ga", 0.6667, 0.3333, 0.2197], ["Ga", 0.8333, 0.6667, 0.2197], ["Ga", 0.8333, 0.1667, 0.2197], ["N", 0.1667, 0.6667, 0.2332], ["N", 0.3333, 1.0, 0.2332], ["N", 0.1667, 0.1667, 0.2332], ["N", 0.3333, 0.5, 0.2332], ["N", 0.5, 0.8333, 0.2332], ["N", 0.5, 0.3333, 0.2332], ["N", 0.6667, 0.6667, 0.2332], ["N", 0.8333, 1.0, 0.2332], ["N", 0.6667, 0.1667, 0.2332], ["N", 0.8333, 0.5, 0.2332], ["N", 0.0, 0.8333, 0.2332], ["N", 1.0, 0.3333, 0.2332], ["H", 0.3333, 1.0, 0.2548], ["H", 0.1667, 0.1667, 0.2548], ["H", 0.3333, 0.5, 0.2548], ["H", 0.5, 0.8333, 0.2548], ["H", 0.6667, 0.6667, 0.2548], ["H", 0.6667, 0.1667, 0.2548], ["H", 0.8333, 0.5, 0.2548], ["H", 0.0, 0.8333, 0.2548], ["H", 1.0, 0.3333, 0.2548], ["O", 0.5187, 0.1915, 0.8082], ["Si", 0.1259, 0.0454, 0.7973], ["O", 0.1308, 0.7155, 0.7109], ["O", 0.2401, 0.2848, 0.8949], ["Si", 0.7261, 0.1196, 0.7402], ["O", 0.9864, 0.4961, 0.9601], ["O", 0.6097, 0.9038, 0.683], ["N", 0.1592, 0.3348, 0.9584], ["N", 0.7708, 0.0601, 0.8193], ["O", 0.3307, 0.8568, 0.6762], ["O", 0.6715, 0.3339, 0.6293], ["Mg", 0.3864, 0.0557, 0.782], ["Mg", 0.8821, 0.3877, 0.7659], ["O", 0.094, 0.8849, 0.803], ["Si", 0.4306, 0.4405, 0.7181], ["Mg", 0.1792, 0.6809, 0.6484], ["O", 0.6997, 0.7399, 0.7869], ["Mg", 0.0019, 0.6756, 0.9454], ["O", 0.6493, 0.1193, 0.8637], ["Mg", 0.2158, 0.1159, 0.8636], ["N", 0.3632, 0.1825, 0.9578], ["O", 0.2841, 0.8629, 0.8639], ["O", 0.4312, 0.2624, 0.8552], ["Mg", 0.4381, 0.4118, 0.8804], ["Mg", 0.9065, 0.7868, 0.7824], ["Mg", 0.0602, 0.78, 0.8379], ["Si", 0.6667, 0.6325, 0.8927], ["Mg", 0.2776, 0.1422, 0.7321], ["Mg", 0.1508, 0.3244, 0.7088], ["Mg", 0.3013, 0.8117, 0.9358], ["O", 0.9934, 0.0011, 0.6347], ["N", 0.0354, 0.3189, 0.86], ["Mg", 0.1852, 0.0031, 0.944], ["Mg", 0.0199, 0.524, 0.8893], ["O", 0.5585, 0.1756, 0.9165], ["O", 0.501, 0.9905, 0.6296], ["Si", 0.2687, 0.7114, 0.7838], ["Si", 0.1851, 0.3868, 0.8787], ["N", 0.4982, 0.4442, 0.8082], ["O", 0.0602, 0.392, 0.6846], ["Mg", 0.9877, 0.9142, 0.711], ["Mg", 0.6725, 0.8305, 0.7134], ["Si", 0.8461, 0.5015, 0.8273], ["O", 0.124, 0.3644, 0.801], ["O", 0.6834, 0.4714, 0.6797], ["O", 0.2133, 0.665, 0.8161], ["O", 0.357, 0.4273, 0.6872], ["Mg", 0.5229, 0.0149, 0.6961], ["O", 0.9737, 0.7802, 0.7424], ["Mg", 0.5134, 0.5858, 0.7738], ["O", 0.1309, 0.9222, 0.684], ["Mg", 0.5171, 0.332, 0.6511], ["O", 0.3342, 0.9912, 0.7227], ["Mg", 0.4913, 0.6901, 0.9388], ["Mg", 0.9755, 0.123, 0.7494], ["Mg", 0.0134, 0.8427, 0.6481], ["N", 0.0047, 0.9909, 0.9576], ["O", 0.7842, 0.7641, 0.9106], ["Mg", 0.6699, 0.6293, 0.822], ["O", 0.8145, 0.1549, 0.958], ["O", 0.9733, 0.0075, 0.7809], ["Mg", 0.8768, 0.8771, 0.8769], ["O", 0.1239, 0.6553, 0.764], ["Mg", 0.3723, 0.8422, 0.8314], ["Mg", 0.2876, 0.3636, 0.8204], ["Mg", 0.3391, 0.4915, 0.6495], ["O", 0.8002, 0.0058, 0.8743], ["O", 0.173, 0.3354, 0.6322], ["Mg", 0.4988, 0.8311, 0.6488], ["Mg", 0.7554, 0.9369, 0.7868], ["Mg", 0.4647, 0.0032, 0.892], ["N", 0.1599, 0.1495, 0.8249], ["Si", 0.686, 0.9972, 0.8504], ["Si", 0.5068, 0.1745, 0.9485], ["O", 0.8532, 0.6344, 0.8117], ["O", 0.3207, 0.6664, 0.9601], ["Mg", 0.7605, 0.6021, 0.7129], ["Mg", 0.664, 0.3191, 0.8864], ["Mg", 0.7996, 0.9803, 0.6523], ["Mg", 0.8548, 0.2087, 0.8803], ["O", 0.5076, 0.1599, 0.6725], ["O", 0.5357, 0.8494, 0.8483], ["Mg", 0.9151, 0.366, 0.7101], ["Mg", 0.8236, 0.4989, 0.6474], ["O", 0.9736, 0.5649, 0.8499], ["Mg", 0.6849, 0.6602, 0.6528], ["Mg", 0.6565, 0.1649, 0.6458], ["Si", 0.0223, 0.661, 0.7382], ["Mg", 0.7019, 0.1951, 0.8105], ["N", 0.8305, 0.1619, 0.6362], ["O", 0.3742, 0.879, 0.788], ["O", 0.6529, 0.3223, 0.9614], ["N", 0.8498, 0.6764, 0.6336], ["Mg", 0.9933, 0.1583, 0.9487], ["Mg", 0.1594, 0.5015, 0.9433], ["Mg", 0.8245, 0.3283, 0.9431], ["Mg", 0.1852, 0.4397, 0.7647], ["O", 0.3339, 0.6574, 0.6342], ["Mg", 0.0808, 0.47, 0.8284], ["O", 0.8489, 0.3527, 0.9027], ["Si", 0.233, 0.8745, 0.7], ["O", 0.1856, 0.4982, 0.9018], ["O", 0.7151, 0.1958, 0.7682], ["Mg", 0.8241, 0.8238, 0.9483], ["N", 0.8773, 0.5076, 0.7323], ["O", 0.0041, 0.3175, 0.7434], ["N", 0.0684, 0.9054, 0.871], ["O", 0.6587, 0.834, 0.9612], ["O", 0.2473, 0.104, 0.7719], ["N", 0.7097, 0.1892, 0.7107], ["O", 0.1709, 0.8347, 0.9629], ["O", 0.319, 0.4754, 0.8566], ["N", 0.6324, 0.4705, 0.9008], ["Mg", 0.0036, 0.3377, 0.6468], ["Mg", 0.3242, 0.3356, 0.9419], ["Mg", 0.1652, 0.1656, 0.6439], ["O", 0.1786, 0.844, 0.6309], ["O", 0.3003, 0.4033, 0.7395], ["O", 0.8238, 0.6511, 0.9617], ["Si", 0.5209, 0.3223, 0.8256], ["N", 0.1047, 0.708, 0.9092], ["O", 0.6894, 0.3982, 0.8404], ["O", 0.6561, 0.8114, 0.6327], ["O", 0.349, 0.6313, 0.7722], ["O", 0.2812, 0.9847, 0.9099], ["Mg", 0.6101, 0.2979, 0.7035], ["O", 0.7148, 0.693, 0.8603], ["Mg", 0.4401, 0.7242, 0.8819], ["O", 0.4592, 0.3103, 0.7221], ["O", 0.5066, 0.4969, 0.6338], ["Mg", 0.9938, 0.1838, 0.8252], ["O", 0.5097, 0.6134, 0.8996], ["O", 0.5684, 0.5903, 0.7276], ["Mg", 0.6535, 0.4953, 0.9435], ["O", 0.8755, 0.3994, 0.8069], ["O", 0.0935, 0.1205, 0.7178], ["O", 0.3342, 0.1718, 0.6322], ["Si", 0.1676, 0.8543, 0.8895], ["Mg", 0.6296, 0.9807, 0.9422], ["O", 0.4947, 0.5101, 0.9588], ["N", 0.4807, 0.8549, 0.9145], ["O", 0.8054, 0.7888, 0.6928], ["N", 0.7564, 0.988, 0.7438], ["O", 0.0065, 0.5109, 0.6337], ["Mg", 0.3513, 0.0116, 0.6476], ["O", 0.5064, 0.0377, 0.9634]]}, "definitions": "The barrier for holes is the channel's valence edge less the insulator's, and that for electrons is the insulator's conduction edge less the channel's. By our own rule, the glass's valence edge passes over one filled level for every 20 anions, which in oxides usually puts it 0.2 to 0.7 eV under the highest, and with nitrogen can put it further. Its conduction edge passes over up to as many empty levels that are spread over fewer than ten atoms.", "run_times": ["r²SCAN and HSE06 on the channel's crystal (4 atoms): 11 s on 16 vCPUs (Intel Xeon).", "melt, quench and vibrations of the glass with PET-MAD, 6 runs (134 atoms): 1,095 to 1,670 s each on 4 vCPUs (Intel Xeon).", "r²SCAN relaxation of the glass in the DFT code, 6 runs (134 atoms): 159 to 777 s each on 16 vCPUs (AMD EPYC, Intel Xeon).", "levels of the glass in the DFT code, once with HSE06 and twice with dielectric-dependent PBE0, 6 runs (134 atoms): 255 to 763 s each on 16 vCPUs (AMD EPYC, Intel Xeon).", "melt and quench of the insulator on the channel with PET-MAD, 10 runs (314 atoms): 781 to 4,268 s each on 16 vCPUs (AMD EPYC, Intel Xeon).", "r²SCAN relaxation of the stack in the DFT code, 10 runs (404 atoms): 307 to 988 s each on 16 vCPUs (AMD EPYC, Intel Xeon)."]}